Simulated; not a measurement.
{"formula": "YFe3(BO3)4", "space_group": "P3_121", "property": "band gap", "method": {"name": "HSE06, without phonons or spin–orbit coupling", "program": "dft", "known_error": "In our tests on 44 magnetic insulators of 3d metals, HSE06 missed the measured gap, mostly an edge of absorption, by 0.7 eV on average, and was usually too wide."}, "notes": ["Whether the gap is direct is judged in the zone of the magnetic cell, which is twice as large as the crystal's primitive cell and folds its bands.", "Excitations within a partly filled d shell can absorb light far below this gap.", "The remaining notes are on the crystal's structure and ground state.", "r²SCAN+U can choose the wrong magnetic order, or give one to a crystal that really has none."], "values": {"band_gap_eV": 3.77, "gap_type": "direct", "least_direct_gap_eV": 3.77, "sizes_of_the_largest_moments_within_atomic_spheres_μB": {"Fe": 4.08}}, "structure": {"cell": {"a": 9.53, "c": 7.573}, "sites": [["Y", "3a", 0.3358, 0, "1/3"], ["Fe", "3a", 0.8834, 0, "1/3"], ["Fe", "6c", 0.2105, 0.6631, 0.9868], ["B", "3b", 0.3317, 0, "5/6"], ["B", "3b", 0.7787, 0, "5/6"], ["B", "6c", 0.1274, 0.6778, 0.4827], ["O", "3b", 0.1877, 0, "5/6"], ["O", "3b", 0.9224, 0, "5/6"], ["O", "6c", 0.0051, 0.5311, 0.853], ["O", "6c", 0.1232, 0.8177, 0.5108], ["O", "6c", 0.1452, 0.4747, 0.1561], ["O", "6c", 0.1473, 0.7856, 0.147], ["O", "6c", 0.2797, 0.6991, 0.4541]], "relaxed_in": "r²SCAN+U (U = 2.5 eV on Fe)", "starting_structure": "a calculated one from the Alexandria database"}, "ground_state": {"method": "r²SCAN+U", "program": "dft", "energy_above_hull_meV_per_atom": 15, "band_gap_eV": 2.69, "magnetic_order": "antiferromagnetic"}, "run_times": {"this_property": ["HSE06 single point with band energies (120 atoms, 9 k-points, bands at 2 k-points, spin-polarised): 4.3 min on 32 vCPUs (AMD EPYC)."]}}